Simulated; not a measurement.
{"formula": "YbCuBi", "space_group": "P6_3mc", "property": "relaxed structure and formation energy", "method": {"name": "r²SCAN", "program": "dft", "known_error": "On compounds other than oxides and halides in our tests, it missed measured formation enthalpies by 0.06 eV per atom and volumes by 1.6% on average."}, "notes": ["The hull is built from a list of measured and predicted phases of these elements, in the same method. Most of those were relaxed by a learned potential and then loosely by DFT, which in a few left the potential's cell as it was.", "In our tests the cohesive energies of 22 transition metals missed by 0.4 eV per atom on average, and a compound carries its elements' errors in proportion.", "Without spin–orbit coupling, which lowers free atoms of Tl, Pb, Bi and Po, the cohesive energy is too high.", "The states at the Fermi level are averaged over about 0.1 eV.", "The formation energy is relative to fcc Yb, fcc Cu and rhombohedral Bi.", "r²SCAN binds trivalent Yb too weakly, by about 0.6 eV for each Yb atom beyond its usual error, and divalent YbCl₂ by 0.4, in our tests against measurement."], "caution": "Some of these results are doubtful; see the notes after them.", "structure": {"cell": {"a": 4.609, "c": 7.54}, "sites": [["Yb", "2a", 0, 0, 0], ["Cu", "2b", "1/3", "2/3", 0.1768], ["Bi", "2b", "1/3", "2/3", 0.7681]], "relaxed_in": "r²SCAN", "before_relaxation": {"source": "a calculated one from the Materials Project", "space_group": "P6_3mc", "cell": {"a": 4.636, "c": 7.603}, "sites": [["Yb", "2a", 0, 0, 0], ["Cu", "2b", "1/3", "2/3", 0.1682], ["Bi", "2b", "1/3", "2/3", 0.769]]}}, "values": {"formation_energy_eV_per_atom": -0.553, "energy_above_hull_meV_per_atom": 58, "cohesive_energy_eV_per_atom": 3.29, "band_gap_eV": 0.0, "states_at_fermi_level_per_eV_per_atom": 0.18, "unenhanced_sommerfeld_coefficient_mJ_per_K2_per_mol_of_atoms": 0.43, "density_g_per_cm3": 10.67, "volume_Å3_per_atom": 23.12, "magnetic_order": "none", "formation_energy_with_spin_orbit_eV_per_atom": -0.509, "band_gap_with_spin_orbit_eV": 0.0, "states_at_fermi_level_with_spin_orbit_per_eV_per_atom": null, "dimensions_of_bonding": 3, "is_polar": true, "nearest_neighbours_Å": {"Cu–Bi": 2.75, "Yb–Cu": 2.98}, "neighbours": {"Yb": "6 Cu (3 at 2.98 and 3 at 3.61 Å), 6 Bi (3 at 3.18 and 3 at 3.34 Å) and 2 Yb at 3.77 Å", "Cu": "4 Bi (3 at 2.75 and 1 at 3.08 Å) and 6 Yb (3 at 2.98 and 3 at 3.61 Å)", "Bi": "4 Cu (3 at 2.75 and 1 at 3.08 Å) and 6 Yb (3 at 3.18 and 3 at 3.34 Å)"}, "lowest_mixture_of_other_formulas": [{"formula": "Yb4Bi3", "space_group": "I-43d", "share_of_atoms": 0.467, "formation_energy_eV_per_atom": -1.044, "structure_is_from": "the Materials Project"}, {"formula": "Cu", "share_of_atoms": 0.333}, {"formula": "YbBi2", "space_group": "Cmcm", "share_of_atoms": 0.2, "formation_energy_eV_per_atom": -0.617, "structure_is_from": "the Materials Project"}], "energy_above_that_mixture_meV_per_atom": 58}, "notes_on_the_results": {"notes": ["DFT reaches this structure both by itself and after a learned potential has taken the relaxation's first steps. No distortion of lower symmetry was looked for, except any that an order of spins or orbitals brings, so the crystal may be unstable against one.", "The values with spin–orbit coupling rest on a further run, with no atom moved. All the others leave it out. In our tests on four compounds of Pb, formation energies lay 0.12 eV per atom below measured enthalpies on average without the coupling, and 0.03 below with it. The states vary steeply with energy near the Fermi level, so their average can be far from the density at that level itself.", "Learned potentials relaxed some other structures of this formula and put them higher, and DFT didn't calculate them, so one may still be lower. The nearest is in space group P6_3/mmc, and is estimated to lie about 25 meV per atom higher.", "The relaxed crystal is itself among the listed phases, one from the Materials Project, and the Materials Project or the COD lists a sample in its space group.", "No lower state came from starting with parallel spins.", "It has no gap, as the valence and conduction bands overlap, by at least 0.66 eV. r²SCAN puts ytterbium's filled 4f states too high, which often closes a gap. In that functional the crystal's electrons nearly fill whole bands, so the real one may well be a semiconductor.", "With spin–orbit coupling it has no gap, as the valence and conduction bands overlap by at least 0.39 eV. Without it there is none, as they overlap by at least 0.66 eV. The two overlaps come from different k-points, so a change in them needn't all be the coupling's."]}, "run_times": {"relaxation_and_ground_state": ["r²SCAN single point, 6 runs (6 atoms): from 10 s (320 k-points, light settings) to 77 s (320 k-points, spin-polarised, light settings) on 4 vCPUs (AMD EPYC), summing to 3.3 min.", "r²SCAN relaxation, 3 runs (6 atoms): from 36 s (320 k-points, 2 steps) to 3.3 min (320 k-points, 12 steps) on 4 vCPUs (AMD EPYC), summing to 4.5 min.", "r²SCAN single point with band energies, 2 runs (6 atoms, 486 k-points): 28 s (bands at 8 k-points) and 48 s (bands at 138 k-points) on 4 vCPUs (AMD EPYC).", "r²SCAN single point with band energies (6 atoms, 486 k-points, bands at 424 k-points): 31 s on 16 vCPUs (AMD EPYC).", "r²SCAN single point with density of states (6 atoms, 196 k-points, 1,568-point k-mesh for the density of states): 28 s on 4 vCPUs (AMD EPYC).", "r²SCAN+SOC single point with density of states (6 atoms, 196 k-points, 1,568-point k-mesh for the density of states): 74 s on 16 vCPUs (AMD EPYC).", "r²SCAN+SOC single point with band energies (6 atoms, 196 k-points, bands at 10 k-points): 86 s on 4 vCPUs (AMD EPYC).", "Together these used 72 vCPU-minutes."]}}